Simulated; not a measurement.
{"material": "amorphous Sn₆₉W₁₆Zn₁₅ oxide", "family": "amorphous oxide semiconductors", "design": {"base": "Sn", "second": "Zn", "second_percent": 15, "third": "W", "third_percent": 16, "fourth": null, "fourth_percent": 0}, "nominal_atomic_percent": {"O": 66.78, "Sn": 22.92, "W": 5.32, "Zn": 4.98}, "method": "One cell of this glass, which learned potentials quenched from the melt and DFT then relaxed. One cell's values scatter about the glass's. Springs kept the hot anions from pairing. So fast a quench leaves more disorder than a real glass has, and the composition may really crystallise or unmix. VASP then calculated the cells in r²SCAN+rVV10 at one k-point, without spin. A cell counts as relaxed if no force is over 0.15 eV/Å. A learned potential proposes how the ions follow a strain or a field, and directions in which it slides are pinned. That can leave one cell's modulus a fifth too high. The moduli are Voigt's averages, an upper bound. Neighbours are counted within 1.32 times the cation's usual distance to its three nearest anions, and their means are over the cations. The mean bond length averages each kind of bond's median. The formation energy is from the elements' crystals and molecules, whose runs had their own cutoff and k-meshes, with no correction. The electrons' responses are plain r²SCAN's. ε∞ is from our DFT code, by perturbation theory on a 3×3×3 mesh, with the cells as VASP had relaxed them. The ions' part of κ is VASP's, with Born charges from a finite field at one k-point. The spectrum is VASP's, of independent electrons on a 3×3×3 mesh, with the empty bands raised by HSE06's shift. Tauc's line is fitted where α is 30,000 to 200,000 per cm, and no gap is given where it ends well below the cells' lowest transitions. The index is at 633 nm, from our DFT code's ε∞, with that spectrum's dispersion.", "check_against_measurements": {"summary": "Against measurements on dense films and bulk glasses of oxides and oxynitrides, this method's mean error, and its root-mean-square error in a change, were: density 1% low and 5% (45 cases); Young's modulus 18% low and 21% (29 cases); index 1% high and 3% (34 cases); dielectric constant κ 3% low and 37% (76 cases); Tauc gap 13% low and 23% (31 cases, and 1 with no value). Over amorphous materials of all sorts, they were 1% high and 2% for 50 bond lengths, and 1% high and 13% for 53 coordination numbers. No formation energy or thermal conductivity was compared. Those cases had ε∞ from VASP's finite field at one k-point, so the index and κ with our DFT code's ε∞ haven't been compared with measurements.", "properties": {"density": {"bar": "met", "least_change_taken_as_resolved": "12%"}, "Young's modulus": {"bar": "missed, with an error in a change of 21% (23% among films), against a bar of 11% and 64% for predicting no change", "least_change_taken_as_resolved": "26%"}, "refractive index": {"bar": "missed, with an error in a change of 4.1% among films, against a bar of 3.5% and 19% for predicting no change", "least_change_taken_as_resolved": "7%"}, "dielectric constant κ": {"bar": "missed, with an error in a change of 37% (45% among films), against a bar of 15% and 90% for predicting no change", "least_change_taken_as_resolved": "57%"}, "mean bond length": {"bar": "missed, with an error in a change of 2.7% among films, against a bar of 2% and 22% for predicting no change", "least_change_taken_as_resolved": "4%"}, "mean coordination number": {"bar": "missed, with an error in a change of 13% (15% among films), against a bar of 10% and 69% for predicting no change", "least_change_taken_as_resolved": "17%"}}}, "atoms_in_the_cell": {"O": 66, "Sn": 23, "W": 5, "Zn": 5}, "density_g_per_cm3": 6.333, "youngs_modulus_gpa": 93.085, "mean_coordination": 5.636, "mean_bond_length_angstrom": 2.028, "formation_energy_ev_per_atom": -1.79, "static_dielectric_constant": 13.979, "refractive_index": 2.078, "tauc_gap_ev": 3.002, "bulk_modulus_gpa": 67.688, "shear_modulus_gpa": 36.625, "electronic_dielectric_constant": 4.116, "hse06_gap_between_levels_at_gamma_ev": 2.726, "failures": [], "structure_from_the_learned_potential": {"cubic_cell_side_angstrom": 10.975, "positions_angstrom": {"O": [[5.717, 3.256, 8.627], [0.963, 2.918, 3.59], [8.151, 0.028, 6.748], [1.742, 7.557, 0.945], [7.395, 1.925, 2.44], [3.63, 9.538, 2.095], [7.898, 10.161, 1.481], [8.909, 1.973, 4.602], [4.585, 0.531, 9.724], [9.031, 4.471, 5.125], [2.101, 5.07, 0.849], [8.138, 2.594, 7.603], [7.233, 0.356, 9.138], [5.967, 8.109, 3.502], [8.001, 10.622, 3.982], [9.452, 9.23, 5.415], [1.916, 8.056, 3.701], [6.361, 3.213, 4.64], [3.94, 6.984, 2.703], [0.816, 8.892, 6.22], [0.226, 7.447, 9.536], [2.7, 2.443, 1.164], [7.102, 5.041, 6.934], [6.423, 8.901, 6.172], [1.779, 0.268, 2.771], [9.272, 3.869, 2.026], [0.027, 6.391, 2.989], [5.954, 6.926, 0.855], [4.432, 3.877, 6.418], [10.278, 4.942, 10.782], [3.031, 2.828, 9.146], [5.647, 1.139, 6.523], [9.057, 7.229, 0.524], [1.637, 10.748, 8.226], [10.379, 1.918, 9.609], [10.825, 9.721, 0.429], [8.87, 7.287, 7.837], [8.822, 7.867, 3.193], [7.324, 5.449, 2.798], [2.113, 5.482, 8.443], [10.481, 0.846, 6.776], [5.389, 5.747, 4.528], [4.845, 6.355, 7.91], [2.482, 5.064, 4.106], [5.498, 10.924, 3.706], [5.448, 3.014, 0.495], [7.776, 6.86, 5.474], [4.773, 4.709, 2.313], [10.881, 9.314, 2.836], [0.03, 0.211, 4.561], [10.487, 6.607, 5.792], [4.094, 7.741, 5.848], [4.212, 10.276, 7.435], [2.674, 1.376, 6.435], [10.835, 1.758, 1.28], [9.648, 4.902, 7.965], [5.703, 8.604, 8.824], [5.715, 0.409, 0.987], [3.792, 2.29, 3.832], [3.09, 10.255, 4.943], [7.907, 2.691, 10.443], [2.616, 8.244, 9.27], [7.55, 5.72, 9.772], [4.16, 5.44, 10.187], [9.991, 9.995, 8.742], [2.19, 10.378, 10.925]], "Sn": [[3.196, 1.007, 8.402], [4.239, 0.89, 5.105], [1.335, 10.808, 6.135], [9.414, 6.43, 9.631], [8.037, 3.618, 3.567], [9.401, 8.869, 1.533], [4.184, 4.152, 4.356], [6.298, 10.284, 7.658], [6.122, 1.793, 10.147], [1.99, 6.227, 2.592], [1.959, 6.446, 10.171], [9.736, 3.032, 0.165], [10.924, 7.996, 4.377], [6.423, 3.057, 6.658], [3.819, 3.999, 0.609], [3.836, 4.478, 8.313], [9.172, 0.958, 8.405], [5.907, 6.618, 6.212], [3.926, 8.301, 7.817], [0.797, 9.52, 9.641], [1.609, 9.472, 1.717], [3.872, 8.645, 3.937], [7.658, 8.674, 4.581]], "W": [[1.357, 1.915, 2.265], [5.766, 6.365, 2.503], [9.345, 0.398, 5.249], [9.077, 5.692, 6.454], [6.779, 0.295, 2.438]], "Zn": [[5.954, 6.772, 9.792], [4.048, 10.526, 0.427], [10.001, 8.736, 7.269], [7.714, 4.039, 8.945], [9.644, 5.76, 1.743]]}}, "structure_relaxed_by_dft": {"cubic_cell_side_angstrom": 10.969, "positions_angstrom": {"O": [[5.715, 3.229, 8.624], [0.91, 2.873, 3.702], [8.157, 0.025, 6.723], [1.724, 7.582, 0.945], [7.359, 1.919, 2.425], [3.625, 9.532, 2.092], [7.914, 10.176, 1.454], [8.876, 1.95, 4.58], [4.594, 0.526, 9.69], [9.033, 4.439, 5.113], [2.122, 5.108, 0.814], [8.148, 2.59, 7.593], [7.24, 0.349, 9.121], [5.964, 8.105, 3.497], [7.984, 10.599, 3.954], [9.454, 9.212, 5.387], [1.933, 8.026, 3.733], [6.352, 3.232, 4.634], [3.936, 6.986, 2.682], [0.827, 8.883, 6.238], [0.216, 7.461, 9.506], [2.65, 2.535, 1.252], [7.102, 5.042, 6.931], [6.462, 8.88, 6.183], [1.786, 0.271, 2.78], [9.255, 3.888, 2.009], [0.028, 6.387, 3.009], [5.967, 6.926, 0.855], [4.428, 3.87, 6.422], [10.315, 4.948, 10.746], [3.028, 2.843, 9.169], [5.651, 1.13, 6.512], [9.065, 7.244, 0.5], [1.639, 10.746, 8.231], [10.389, 1.916, 9.607], [10.81, 9.749, 0.426], [8.841, 7.268, 7.83], [8.788, 7.842, 3.136], [7.333, 5.451, 2.819], [2.133, 5.494, 8.445], [10.478, 0.83, 6.769], [5.362, 5.76, 4.533], [4.84, 6.355, 7.887], [2.481, 5.024, 4.043], [5.48, 10.911, 3.704], [5.412, 2.941, 0.528], [7.789, 6.837, 5.447], [4.787, 4.708, 2.297], [10.885, 9.293, 2.845], [0.036, 0.23, 4.566], [10.479, 6.598, 5.788], [4.107, 7.763, 5.837], [4.204, 10.269, 7.418], [2.669, 1.39, 6.441], [10.804, 1.781, 1.322], [9.65, 4.889, 7.954], [5.694, 8.607, 8.823], [5.713, 0.361, 0.957], [3.771, 2.285, 3.845], [3.068, 10.251, 4.943], [7.914, 2.674, 10.454], [2.618, 8.236, 9.28], [7.542, 5.702, 9.775], [4.225, 5.418, 10.168], [9.978, 9.986, 8.739], [2.19, 10.39, 10.908]], "Sn": [[3.187, 1.025, 8.405], [4.226, 0.883, 5.106], [1.327, 10.81, 6.147], [9.404, 6.418, 9.623], [8.033, 3.596, 3.553], [9.403, 8.878, 1.524], [4.188, 4.144, 4.36], [6.287, 10.28, 7.65], [6.131, 1.777, 10.148], [1.986, 6.234, 2.575], [1.917, 6.454, 10.163], [9.749, 3.052, 0.158], [10.963, 7.99, 4.399], [6.425, 3.05, 6.654], [3.828, 4.001, 0.594], [3.857, 4.481, 8.32], [9.182, 0.959, 8.397], [5.919, 6.634, 6.206], [3.91, 8.296, 7.812], [0.786, 9.532, 9.638], [1.606, 9.496, 1.71], [3.872, 8.645, 3.93], [7.668, 8.643, 4.556]], "W": [[1.324, 1.932, 2.332], [5.762, 6.356, 2.502], [9.327, 0.37, 5.227], [9.067, 5.668, 6.439], [6.761, 0.276, 2.426]], "Zn": [[5.966, 6.781, 9.79], [4.054, 10.492, 0.402], [9.984, 8.71, 7.265], [7.714, 4.026, 8.94], [9.561, 5.81, 1.806]]}}, "run_times": ["r²SCAN response to a field in our DFT code, 4 runs (99 to 103 atoms): 30 to 37 s each on one H100."]}